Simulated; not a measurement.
{"formula": "Ba2CoNbO6", "space_group": "I4/mmm", "property": "band gap and magnetic moments under pressure", "method": {"name": "r²SCAN+U (U = 2.3 eV on Co), from cells of slightly less and more volume with the shape and atoms relaxed, at 0 K", "program": "dft", "known_error": "In our tests of r²SCAN on nine mostly stiff crystals without moments, the gap's dE/d ln V was on average 1.0 eV from the measured one and its dE/dP 7 meV per GPa, though a soft crystal's error per GPa can be many times that, and those tests say nothing of a magnet's slopes."}, "notes": ["The remaining notes are on the crystal's structure and ground state.", "In our tests on oxides, the gap in r²SCAN with a U missed measured ones by 0.5 eV on average, and was about as often too wide as too narrow.", "r²SCAN+U can choose the wrong magnetic order, or give one to a crystal that really has none.", "With a U, an order of the d orbitals can distort a crystal far more than it really does."], "caution": "Some of these results are doubtful; see the notes after them.", "structure": {"cell": {"a": 5.812, "c": 7.888}, "sites": [["Ba", "4d", 0, 0.5, 0.25], ["Co", "2a", 0, 0, 0], ["Nb", "2b", 0, 0, 0.5], ["O", "4e", 0, 0, 0.2416], ["O", "8h", 0.259, 0.259, 0]], "relaxed_in": "r²SCAN+U (U = 2.3 eV on Co)", "starting_structure": "a calculated one from the Materials Project"}, "values": {"gap_slope_with_pressure_meV_per_GPa": 2.8, "gap_slope_with_log_volume_eV": -0.4, "least_direct_gap_slope_with_log_volume_eV": -0.56, "log_moment_slope_with_log_volume": 0.05, "hydrostatic_bulk_modulus_GPa": 143}, "ground_state": {"method": "r²SCAN+U", "program": "dft", "energy_above_hull_meV_per_atom": 27, "band_gap_eV": 1.51, "magnetic_order": "antiferromagnetic", "kind_of_order_is_decided_in_this_method": false}, "notes_on_the_results": {"notes": ["With 2% less and more volume (steps of 0.02 in ln V), and the shape and atoms relaxed, in the same magnetic order, the pressure changes by +3.05 and −2.66 GPa, which is a bulk modulus of 143 GPa. Each 1% of volume changes a by 0.43% and c by 0.15%.", "The r²SCAN+U gap changes by +9 meV when squeezed and by −7 meV when stretched, so dE/d ln V is −0.40 eV and dE/dP is 2.8 meV per GPa.", "The least direct gap changes by +12 meV when squeezed and by −11 meV when stretched, so its dE/d ln V is −0.56 eV and its dE/dP is 3.9 meV per GPa.", "The integral of the spin density's size, which is 0.40 μB per atom, changes by −0.10% when squeezed and by +0.11% when stretched, so d ln m/d ln V is 0.05.", "A slope of under 1 eV in the volume is within the method's error, so even its sign is unsure.", "The remaining notes are on the crystal's structure and ground state.", "The crystal's relaxation began in space group Fm-3m with 10 atoms in the primitive cell, and didn't keep that symmetry.", "The crystal lies 27 meV per atom above another structure of this formula, one built by analogy with a form of Ba₂CrNbO₆, in space group P6_3/mmc."]}, "run_times": {"this_property": ["r²SCAN+U relaxation in a fixed cell, 7 runs (20 atoms, 192 k-points, spin-polarised): from 45 s (3 steps) to 84 s (4 steps) on 16 vCPUs (AMD EPYC), summing to 7.0 min.", "r²SCAN+U single point with band energies, 3 runs (20 atoms, 192 k-points, spin-polarised): from 29 s (bands at 41 k-points) to 36 s (bands at 59 k-points) on 16 vCPUs (AMD EPYC), summing to 96 s.", "Together these used 2.3 vCPU-hours."]}}